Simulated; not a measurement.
{"formula": "YCuS2", "space_group": "P2_12_12_1", "property": "orbital make-up of the electronic states", "method": {"name": "r²SCAN, with Löwdin's projections of the states", "program": "our DFT code", "known_error": "In our tests on 61 crystals, our DFT code and VASP agreed within 0.05 eV on a centre and 1 point on a share nine times in ten, but another choice of orbitals often changes a share by 10 to 60% of itself, and typically moves a centre by 0.1 eV, or by 0.3 for an early metal's d and 0.7 for a metal's p."}, "notes": ["Our DFT code projects the states on free atoms' orbitals, made orthogonal by Löwdin's method, and our own script averages over energy, so counts and shares are approximate.", "A shell's centre is the mean energy of the middle 80% of its filled states, over all its element's atoms, and its marks are the means around their 10% and 90% points. Its count includes its share of the bonds, so a formally empty shell has one too.", "Energies are from the valence-band top, and states are counted down to −12 eV, or −17 for Y 4d and S 3p. A shell may have gaps between its marks, so its centre is a mean and needn't be a level. Weight in a distant band can pull a mark far out, and the centre too.", "The shares of the highest filled and the lowest empty state are means over any states that are degenerate with them. Those within 0.3 eV can differ, since a flatter band nearby can outweigh that state.", "The rest of the states lies in shells that aren't named, such as most elements' outer s, or in no orbital, as between the atoms. Most metals' empty p shells aren't projected on, so their neighbours' counts and shares take in part of that weight.", "The d shell of Y is wide enough to take in part of the neighbours' states, so its weight in the filled states can be too high.", "The remaining notes are on the crystal's structure and ground state.", "r²SCAN puts Cu's and Ag's filled d levels too high, so such a compound's gap is typically 0.6 to 1.1 eV too narrow, and can close."], "caution": "The crystal's structure or ground state is in some doubt; see the notes after the results.", "values": {"filled_shells": {"Y 4d": {"electrons_per_atom": 1.8, "centre_eV": null, "lower_mark_eV": null, "upper_mark_eV": -1.0}, "Cu 3d": {"electrons_per_atom": 9.7, "centre_eV": -1.67, "lower_mark_eV": -3.5, "upper_mark_eV": -0.6}, "S 3p": {"electrons_per_atom": 4.8, "centre_eV": -3.37, "lower_mark_eV": -5.0, "upper_mark_eV": -0.9}}, "shares_within_0.3_eV_of_the_valence_band_top_percent": {"Cu 3d": 50, "S 3p": 42, "Y 4d": 4, "the rest": 3}, "shares_within_0.3_eV_of_the_conduction_band_bottom_percent": {"Y 4d": 74, "S 3p": 5, "Cu 3d": 3, "the rest": 17}, "shares_of_the_highest_filled_state_percent": {"S 3p": 48, "Cu 3d": 47, "Y 4d": 3, "the rest": 2}, "shares_of_the_lowest_empty_state_percent": {"Y 4d": 74, "S 3p": 4, "Cu 3d": 4, "the rest": 19}}, "structure": {"cell": {"a": 4.21, "b": 6.059, "c": 12.557}, "sites": [["Y", "4a", 0.2272, 0.1862, 0.1233], ["Cu", "4a", 0.008, 0.3111, 0.6287], ["S", "4a", 0.2266, 0.1127, 0.7767], ["S", "4a", 0.2331, 0.5241, 0.9804]], "relaxed_in": "r²SCAN", "starting_structure": "a calculated one from the Materials Cloud three-dimensional crystals database, as copied in the data set Massive Atomic Diversity"}, "ground_state": {"method": "r²SCAN", "program": "our DFT code", "energy_above_hull_meV_per_atom": 52, "magnetic_order": "none"}, "notes_on_the_results": {"notes": ["Part of Y 4d lies far down, among the s bands, which pull its lower mark down to −12.4 eV, and can pull its centre too, which comes out at −4.26 eV, so neither is given as a value.", "The remaining notes are on the crystal's structure and ground state.", "The crystal lies 52 meV per atom above another structure of this formula, one from the Materials Project in space group Pnma."]}, "run_times": {"this_property": ["Our DFT code, r²SCAN single point with density of states (16 atoms, 72 k-points, 585-point k-mesh for the density of states): 41 s on 16 vCPUs (AMD EPYC)."]}}